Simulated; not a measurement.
{"formula": "CaMoB3", "space_group": "P2_1/m", "property": "vacancy", "of": {"defect": "Mo vacancy", "charge": 0}, "method": {"name": "r²SCAN supercell, relaxed in a fixed cell", "program": "dft", "known_error": "In 25 pure metals the vacancy's energy was 0.3 eV from the measured one on average and up to 1.1 eV off; no alloy or metallic compound was checked, and of magnetic compounds only two oxides, whose O vacancies were 0.3 and 0.9 eV too high."}, "notes": ["It is in a supercell of 80 atoms that repeats every 10.0 Å.", "In the compound the chemical potential of Mo is at most its element's, and wherever it is lower, the vacancy costs less by as much."], "values": {"formation_energy_with_its_atom_put_in_its_element_eV": 4.14, "the_same_with_no_atom_moved_eV": 4.48, "element_as": "bcc Mo (space group Im-3m)", "change_of_net_moment_muB": 0.0}, "structure": {"cell": {"a": 5.482, "b": 3.1, "c": 6.95, "beta": 102.84}, "sites": [["Ca", "2e", 0.1693, 0.25, 0.207], ["Mo", "2e", 0.315, 0.25, 0.7157], ["B", "2e", 0.566, 0.25, 0.033], ["B", "2e", 0.5885, 0.25, 0.5077], ["B", "2e", 0.9165, 0.25, 0.5085]], "relaxed_in": "r²SCAN", "starting_structure": "a calculated one, made by putting other elements into a structure from the Materials Project or the Crystallography Open Database and relaxing it with the learned potential PET-OMat"}, "ground_state": {"method": "r²SCAN", "program": "dft", "energy_above_hull_meV_per_atom": 4, "magnetic_order": "none"}, "notes_on_the_results": {"notes": ["Relaxing moves the nearest atoms: 9 B by under 0.01 Å on average.", "A learned potential (PET-OMat) gave DFT its first guess, and found no other low minimum by pushing the atoms around this vacancy."]}, "run_times": {"this_property": ["The learned potential PET-OMat, relaxations of a supercell with a vacancy (79 atoms, 1 defect position): 46 s on 16 vCPUs (AMD EPYC).", "r²SCAN relaxation in a fixed cell, 2 runs (18 k-points): 41 s (79 atoms, 6 steps) and 41 s (80 atoms, 5 steps) on 16 vCPUs.", "r²SCAN single point, 5 runs: from 17 s (10 atoms, 1,400 k-points) to 2.5 min (79 atoms, 175 k-points) on 16 vCPUs, summing to 5.9 min.", "r²SCAN single point (10 atoms, 144 k-points): 5 s on 4 vCPUs (AMD EPYC).", "Together these used 2.1 vCPU-hours.", "Its runs, timed or not, include those on the perfect crystal, but not any shared ones behind its element's energy."]}}